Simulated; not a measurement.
{"material": "amorphous Ge₁O₁.₇₁N₀.₁₉ on GaN", "family": "amorphous insulators on GaN and silicon carbide", "design": {"channel": "GaN", "host": "Ge", "guest": null, "share": 0.5, "nitrogen": 0.1}, "what": "one periodic stack of amorphous Ge₁O₁.₇₁N₀.₁₉ and GaN(0001), with two interfaces", "formula": "Ga120Ge42H18N128O81", "method": "Quenched from the melt with the learned potential PET-MAD, and partly relaxed in r²SCAN with the channel's inner planes held. The barriers use this stack's line-up, HSE06 edges for the channel, and dielectric-dependent PBE0 edges for the vibrating glass. The channel is two mirrored halves, whose backs are capped with hydrogen and face each other across a gap.", "check_against_measurements": {"summary": "Barriers for holes were compared with 18 photoemission values from three groups, mostly of simple oxides on GaN. A change of insulator within one group's values was 0.63 eV off, against 1.03 eV for predicting no change, but among the metal oxides alone it was hardly better than predicting no change. Barriers for electrons failed the same check (1.6 eV off, no better than no change), and oxynitrides, the interface's own dipole and the other properties are unchecked.", "properties": {"barrier for holes": {"bar": "missed, with an error in a change of 0.63 eV, where 0.5 was allowed and predicting no change gives 1.03", "least_change_taken_as_resolved": "0.65 eV"}}, "failed": {"barrier for electrons": "an error in a change of 1.63 eV, against a bar of 0.50 and 1.60 for predicting no change"}}, "known_limit": "Against 12 measured cases on GaN and SiC, ten of this method's conduction edges were within about 0.8 eV, as often high as low. MgO's was about 3 eV too low, and that of an oxide of Al and Ti 1.5 eV too high. So a change in the barrier for electrons between insulators was no better than predicting none.", "caveats": ["By our own rule, a cell is partly crystallised if its cations' strongest Bragg peak is over half a perfect crystal's. Glassy ones have 0.15 to 0.4 of it, and some lie between.", "The hybrid's gaps of these glasses can miss those of real films by about 2 eV either way. Silica's is 9.9 eV against a measured 8.9 (Afanas'ev and Stesmans, 2000), and MgO's barriers on GaN are 2.3 eV for holes and 0.1 for electrons, against a measured 1.2 and 2.8 (Supardan and colleagues, 2019)."], "quench_ps": 13.8, "partly_crystallised": false, "strongest_bragg_peak_of_the_cations": 0.215, "barriers_ev": {"electrons": 0.986, "holes": 1.703}, "r2scan_gap_at_one_k_point_ev": 1.709, "largest_force_left_ev_angstrom": 0.056, "structure_from_learned_potential": {"lattice_angstrom": [[9.567, 5.524, 0.0], [-9.567, 5.524, 0.0], [0.0, 0.0, 48.922]], "sites_fractional": [["Ga", 0.0095, 0.5086, 0.5737], ["Ga", 0.1716, 0.84, 0.5748], ["Ga", 0.0022, 0.0013, 0.5736], ["Ga", 0.1677, 0.3333, 0.5758], ["Ga", 0.3401, 0.6742, 0.5721], ["Ga", 0.3381, 0.1682, 0.5743], ["Ga", 0.4977, 0.499, 0.5736], ["Ga", 0.6747, 0.8363, 0.5728], ["Ga", 0.5079, 0.0055, 0.5705], ["Ga", 0.6683, 0.3381, 0.5712], ["Ga", 0.8404, 0.6686, 0.5741], ["Ga", 0.8384, 0.1734, 0.5733], ["N", 0.1701, 0.6729, 0.5605], ["N", 0.3388, 0.0022, 0.5602], ["N", 0.1695, 0.1691, 0.5612], ["N", 0.3309, 0.5013, 0.5605], ["N", 0.5082, 0.8383, 0.559], ["N", 0.5, 0.3346, 0.5595], ["N", 0.6705, 0.6656, 0.5613], ["N", 0.8379, 0.0077, 0.5603], ["N", 0.6743, 0.1724, 0.5592], ["N", 0.8409, 0.5018, 0.5603], ["N", 0.0037, 0.8358, 0.5602], ["N", 0.0051, 0.3395, 0.5617], ["Ga", 0.1669, 0.6679, 0.5206], ["Ga", 0.3333, 0.0002, 0.5205], ["Ga", 0.1671, 0.1672, 0.5212], ["Ga", 0.3326, 0.4995, 0.5208], ["Ga", 0.501, 0.8335, 0.5198], ["Ga", 0.4991, 0.3331, 0.5203], ["Ga", 0.6672, 0.666, 0.521], ["Ga", 0.834, 0.0011, 0.5205], ["Ga", 0.6681, 0.1675, 0.5197], ["Ga", 0.8348, 0.5006, 0.5204], ["Ga", 0.0006, 0.8336, 0.5208], ["Ga", 0.0013, 0.3344, 0.5209], ["N", 0.0, 0.5, 0.5073], ["N", 0.1667, 0.8333, 0.5073], ["N", 0.0, 0.0, 0.5073], ["N", 0.1667, 0.3333, 0.5073], ["N", 0.3333, 0.6667, 0.5073], ["N", 0.3333, 0.1667, 0.5073], ["N", 0.5, 0.5, 0.5073], ["N", 0.6667, 0.8333, 0.5073], ["N", 0.5, 0.0, 0.5073], ["N", 0.6667, 0.3333, 0.5073], ["N", 0.8333, 0.6667, 0.5073], ["N", 0.8333, 0.1667, 0.5073], ["Ga", 0.0, 0.5, 0.4673], ["Ga", 0.1667, 0.8333, 0.4673], ["Ga", 0.0, 0.0, 0.4673], ["Ga", 0.1667, 0.3333, 0.4673], ["Ga", 0.3333, 0.6667, 0.4673], ["Ga", 0.3333, 0.1667, 0.4673], ["Ga", 0.5, 0.5, 0.4673], ["Ga", 0.6667, 0.8333, 0.4673], ["Ga", 0.5, 0.0, 0.4673], ["Ga", 0.6667, 0.3333, 0.4673], ["Ga", 0.8333, 0.6667, 0.4673], ["Ga", 0.8333, 0.1667, 0.4673], ["N", 0.1667, 0.6667, 0.4543], ["N", 0.3333, 1.0, 0.4543], ["N", 0.1667, 0.1667, 0.4543], ["N", 0.3333, 0.5, 0.4543], ["N", 0.5, 0.8333, 0.4543], ["N", 0.5, 0.3333, 0.4543], ["N", 0.6667, 0.6667, 0.4543], ["N", 0.8333, 1.0, 0.4543], ["N", 0.6667, 0.1667, 0.4543], ["N", 0.8333, 0.5, 0.4543], ["N", 0.0, 0.8333, 0.4543], ["N", 1.0, 0.3333, 0.4543], ["Ga", 0.1667, 0.6667, 0.4143], ["Ga", 0.3333, 1.0, 0.4143], ["Ga", 0.1667, 0.1667, 0.4143], ["Ga", 0.3333, 0.5, 0.4143], ["Ga", 0.5, 0.8333, 0.4143], ["Ga", 0.5, 0.3333, 0.4143], ["Ga", 0.6667, 0.6667, 0.4143], ["Ga", 0.8333, 1.0, 0.4143], ["Ga", 0.6667, 0.1667, 0.4143], ["Ga", 0.8333, 0.5, 0.4143], ["Ga", 0.0, 0.8333, 0.4143], ["Ga", 1.0, 0.3333, 0.4143], ["N", 0.0, 0.5, 0.4012], ["N", 0.1667, 0.8333, 0.4012], ["N", 0.0, 0.0, 0.4012], ["N", 0.1667, 0.3333, 0.4012], ["N", 0.3333, 0.6667, 0.4012], ["N", 0.3333, 0.1667, 0.4012], ["N", 0.5, 0.5, 0.4012], ["N", 0.6667, 0.8333, 0.4012], ["N", 0.5, 0.0, 0.4012], ["N", 0.6667, 0.3333, 0.4012], ["N", 0.8333, 0.6667, 0.4012], ["N", 0.8333, 0.1667, 0.4012], ["Ga", 0.0, 0.5, 0.3612], ["Ga", 0.1667, 0.8333, 0.3612], ["Ga", 0.0, 0.0, 0.3612], ["Ga", 0.1667, 0.3333, 0.3612], ["Ga", 0.3333, 0.6667, 0.3612], ["Ga", 0.3333, 0.1667, 0.3612], ["Ga", 0.5, 0.5, 0.3612], ["Ga", 0.6667, 0.8333, 0.3612], ["Ga", 0.5, 0.0, 0.3612], ["Ga", 0.6667, 0.3333, 0.3612], ["Ga", 0.8333, 0.6667, 0.3612], ["Ga", 0.8333, 0.1667, 0.3612], ["N", 0.1667, 0.6667, 0.3481], ["N", 0.3333, 1.0, 0.3481], ["N", 0.1667, 0.1667, 0.3481], ["N", 0.3333, 0.5, 0.3481], ["N", 0.5, 0.8333, 0.3481], ["N", 0.5, 0.3333, 0.3481], ["N", 0.6667, 0.6667, 0.3481], ["N", 0.8333, 1.0, 0.3481], ["N", 0.6667, 0.1667, 0.3481], ["N", 0.8333, 0.5, 0.3481], ["N", 0.0, 0.8333, 0.3481], ["N", 1.0, 0.3333, 0.3481], ["H", 0.3333, 1.0, 0.3272], ["H", 0.1667, 0.1667, 0.3272], ["H", 0.3333, 0.5, 0.3272], ["H", 0.5, 0.8333, 0.3272], ["H", 0.6667, 0.6667, 0.3272], ["H", 0.6667, 0.1667, 0.3272], ["H", 0.8333, 0.5, 0.3272], ["H", 0.0, 0.8333, 0.3272], ["H", 1.0, 0.3333, 0.3272], ["Ga", 0.9988, 0.4956, 0.0037], ["Ga", 0.168, 0.8304, 0.9998], ["Ga", 0.0102, 1.0, 0.9992], ["Ga", 0.1667, 0.329, 0.0014], ["Ga", 0.3322, 0.6656, 0.0007], ["Ga", 0.3436, 0.1618, 0.9996], ["Ga", 0.4927, 0.4987, 0.9981], ["Ga", 0.6618, 0.826, 0.9978], ["Ga", 0.5087, 0.013, 0.9961], ["Ga", 0.6678, 0.3427, 0.9998], ["Ga", 0.8356, 0.6704, 0.0019], ["Ga", 0.8186, 0.1533, 0.9997], ["N", 0.1659, 0.6642, 0.0145], ["N", 0.3344, 0.9935, 0.0129], ["N", 0.1763, 0.167, 0.0128], ["N", 0.3296, 0.4987, 0.0144], ["N", 0.5008, 0.8377, 0.0109], ["N", 0.4999, 0.3349, 0.0126], ["N", 0.6637, 0.6647, 0.0127], ["N", 0.835, 0.994, 0.0107], ["N", 0.6665, 0.1759, 0.0131], ["N", 0.8332, 0.5001, 0.0141], ["N", 0.0047, 0.8349, 0.0142], ["N", 0.9904, 0.3215, 0.0131], ["Ga", 0.1675, 0.6673, 0.0536], ["Ga", 0.3337, 0.9988, 0.0527], ["Ga", 0.1685, 0.1667, 0.0528], ["Ga", 0.3334, 0.5001, 0.0533], ["Ga", 0.5002, 0.8346, 0.0518], ["Ga", 0.4998, 0.3339, 0.0527], ["Ga", 0.6654, 0.6664, 0.0526], ["Ga", 0.8338, 0.9986, 0.0521], ["Ga", 0.6661, 0.1678, 0.0529], ["Ga", 0.8326, 0.4995, 0.0537], ["Ga", 0.0014, 0.8339, 0.0533], ["Ga", 0.9984, 0.3311, 0.0532], ["N", 0.0, 0.5, 0.0662], ["N", 0.1667, 0.8333, 0.0662], ["N", 0.0, 0.0, 0.0662], ["N", 0.1667, 0.3333, 0.0662], ["N", 0.3333, 0.6667, 0.0662], ["N", 0.3333, 0.1667, 0.0662], ["N", 0.5, 0.5, 0.0662], ["N", 0.6667, 0.8333, 0.0662], ["N", 0.5, 0.0, 0.0662], ["N", 0.6667, 0.3333, 0.0662], ["N", 0.8333, 0.6667, 0.0662], ["N", 0.8333, 0.1667, 0.0662], ["Ga", 0.0, 0.5, 0.1062], ["Ga", 0.1667, 0.8333, 0.1062], ["Ga", 0.0, 0.0, 0.1062], ["Ga", 0.1667, 0.3333, 0.1062], ["Ga", 0.3333, 0.6667, 0.1062], ["Ga", 0.3333, 0.1667, 0.1062], ["Ga", 0.5, 0.5, 0.1062], ["Ga", 0.6667, 0.8333, 0.1062], ["Ga", 0.5, 0.0, 0.1062], ["Ga", 0.6667, 0.3333, 0.1062], ["Ga", 0.8333, 0.6667, 0.1062], ["Ga", 0.8333, 0.1667, 0.1062], ["N", 0.1667, 0.6667, 0.1193], ["N", 0.3333, 1.0, 0.1193], ["N", 0.1667, 0.1667, 0.1193], ["N", 0.3333, 0.5, 0.1193], ["N", 0.5, 0.8333, 0.1193], ["N", 0.5, 0.3333, 0.1193], ["N", 0.6667, 0.6667, 0.1193], ["N", 0.8333, 1.0, 0.1193], ["N", 0.6667, 0.1667, 0.1193], ["N", 0.8333, 0.5, 0.1193], ["N", 0.0, 0.8333, 0.1193], ["N", 1.0, 0.3333, 0.1193], ["Ga", 0.1667, 0.6667, 0.1593], ["Ga", 0.3333, 1.0, 0.1593], ["Ga", 0.1667, 0.1667, 0.1593], ["Ga", 0.3333, 0.5, 0.1593], ["Ga", 0.5, 0.8333, 0.1593], ["Ga", 0.5, 0.3333, 0.1593], ["Ga", 0.6667, 0.6667, 0.1593], ["Ga", 0.8333, 1.0, 0.1593], ["Ga", 0.6667, 0.1667, 0.1593], ["Ga", 0.8333, 0.5, 0.1593], ["Ga", 0.0, 0.8333, 0.1593], ["Ga", 1.0, 0.3333, 0.1593], ["N", 0.0, 0.5, 0.1723], ["N", 0.1667, 0.8333, 0.1723], ["N", 0.0, 0.0, 0.1723], ["N", 0.1667, 0.3333, 0.1723], ["N", 0.3333, 0.6667, 0.1723], ["N", 0.3333, 0.1667, 0.1723], ["N", 0.5, 0.5, 0.1723], ["N", 0.6667, 0.8333, 0.1723], ["N", 0.5, 0.0, 0.1723], ["N", 0.6667, 0.3333, 0.1723], ["N", 0.8333, 0.6667, 0.1723], ["N", 0.8333, 0.1667, 0.1723], ["Ga", 0.0, 0.5, 0.2124], ["Ga", 0.1667, 0.8333, 0.2124], ["Ga", 0.0, 0.0, 0.2124], ["Ga", 0.1667, 0.3333, 0.2124], ["Ga", 0.3333, 0.6667, 0.2124], ["Ga", 0.3333, 0.1667, 0.2124], ["Ga", 0.5, 0.5, 0.2124], ["Ga", 0.6667, 0.8333, 0.2124], ["Ga", 0.5, 0.0, 0.2124], ["Ga", 0.6667, 0.3333, 0.2124], ["Ga", 0.8333, 0.6667, 0.2124], ["Ga", 0.8333, 0.1667, 0.2124], ["N", 0.1667, 0.6667, 0.2254], ["N", 0.3333, 1.0, 0.2254], ["N", 0.1667, 0.1667, 0.2254], ["N", 0.3333, 0.5, 0.2254], ["N", 0.5, 0.8333, 0.2254], ["N", 0.5, 0.3333, 0.2254], ["N", 0.6667, 0.6667, 0.2254], ["N", 0.8333, 1.0, 0.2254], ["N", 0.6667, 0.1667, 0.2254], ["N", 0.8333, 0.5, 0.2254], ["N", 0.0, 0.8333, 0.2254], ["N", 1.0, 0.3333, 0.2254], ["H", 0.3333, 1.0, 0.2463], ["H", 0.1667, 0.1667, 0.2463], ["H", 0.3333, 0.5, 0.2463], ["H", 0.5, 0.8333, 0.2463], ["H", 0.6667, 0.6667, 0.2463], ["H", 0.6667, 0.1667, 0.2463], ["H", 0.8333, 0.5, 0.2463], ["H", 0.0, 0.8333, 0.2463], ["H", 1.0, 0.3333, 0.2463], ["O", 0.9782, 0.7886, 0.8605], ["O", 0.0451, 0.3912, 0.6679], ["O", 0.2927, 0.3078, 0.7539], ["O", 0.993, 0.7063, 0.6613], ["O", 0.4596, 0.4465, 0.7079], ["O", 0.9524, 0.9606, 0.6089], ["Ge", 0.4271, 0.0319, 0.7583], ["O", 0.7788, 0.6545, 0.7061], ["O", 0.6382, 0.5053, 0.6609], ["O", 0.6442, 0.7952, 0.9571], ["Ge", 0.9011, 0.8659, 0.8794], ["N", 0.4565, 0.6371, 0.9056], ["O", 0.5336, 0.8894, 0.6564], ["O", 0.46, 0.4624, 0.6094], ["O", 0.3053, 0.7229, 0.8071], ["O", 0.1751, 0.8077, 0.9619], ["O", 0.6664, 0.8395, 0.6101], ["Ge", 0.5491, 0.2253, 0.9399], ["O", 0.1445, 0.0256, 0.8248], ["Ge", 0.3377, 0.2903, 0.6921], ["O", 0.4933, 0.7958, 0.8566], ["O", 0.1562, 0.1755, 0.915], ["O", 0.4183, 0.854, 0.7057], ["O", 0.6218, 0.1972, 0.6585], ["Ge", 0.3413, 0.9267, 0.8811], ["O", 0.5113, 0.0602, 0.8746], ["N", 0.8678, 0.6765, 0.9649], ["Ge", 0.1249, 0.6271, 0.802], ["O", 0.0683, 0.0542, 0.7362], ["Ge", 0.2346, 0.1993, 0.8354], ["O", 0.3269, 0.1403, 0.7061], ["Ge", 0.9073, 0.1397, 0.8535], ["O", 0.5565, 0.7025, 0.6896], ["O", 0.2466, 0.9957, 0.8972], ["Ge", 0.1127, 0.8602, 0.8365], ["O", 0.7537, 0.978, 0.7664], ["O", 0.0595, 0.5493, 0.6172], ["O", 0.308, 0.7906, 0.9033], ["O", 0.1729, 0.2697, 0.6977], ["O", 0.1322, 0.3267, 0.9647], ["Ge", 0.0036, 0.2755, 0.6387], ["O", 0.6774, 0.3804, 0.9576], ["O", 0.3862, 0.1218, 0.7826], ["O", 0.6482, 0.3144, 0.6078], ["O", 0.1524, 0.493, 0.9184], ["O", 0.478, 0.9303, 0.7759], ["Ge", 0.2405, 0.9999, 0.6327], ["O", 0.9724, 0.0376, 0.8675], ["Ge", 0.166, 0.4868, 0.9533], ["Ge", 0.1264, 0.3995, 0.7005], ["Ge", 0.5272, 0.8491, 0.6224], ["O", 0.9393, 0.8817, 0.9143], ["O", 0.3242, 0.1443, 0.6111], ["Ge", 0.6809, 0.3737, 0.6686], ["O", 0.0823, 0.0134, 0.9646], ["O", 0.8327, 0.424, 0.7395], ["Ge", 0.4339, 0.7041, 0.7125], ["N", 0.0329, 0.322, 0.7332], ["Ge", 0.5865, 0.7853, 0.8856], ["O", 0.8444, 0.2643, 0.7808], ["Ge", 0.763, 0.5526, 0.9392], ["Ge", 0.4003, 0.2841, 0.7772], ["Ge", 0.9207, 0.7689, 0.6854], ["Ge", 0.1099, 0.2198, 0.7487], ["Ge", 0.61, 0.5779, 0.6914], ["O", 0.4535, 0.1248, 0.9684], ["O", 0.1999, 0.5636, 0.8683], ["Ge", 0.3243, 0.3926, 0.6322], ["O", 0.663, 0.1893, 0.9218], ["Ge", 0.6512, 0.3272, 0.7377], ["O", 0.0766, 0.5608, 0.7689], ["Ge", 0.9526, 0.393, 0.757], ["Ge", 0.4354, 0.7083, 0.825], ["Ge", 0.9342, 0.5933, 0.6342], ["Ge", 0.0187, 0.6709, 0.951], ["Ge", 0.1823, 0.4561, 0.8414], ["O", 0.5062, 0.7252, 0.7452], ["N", 0.464, 0.4714, 0.9612], ["O", 0.2318, 0.7117, 0.6624], ["O", 0.3258, 0.2421, 0.8662], ["Ge", 0.2866, 0.6234, 0.8995], ["O", 0.5588, 0.0233, 0.6089], ["O", 0.2651, 0.9335, 0.7424], ["O", 0.2655, 0.871, 0.8488], ["O", 0.8466, 0.2247, 0.6142], ["O", 0.8499, 0.6352, 0.6101], ["O", 0.8893, 0.0759, 0.9423], ["Ge", 0.0219, 0.0384, 0.9339], ["O", 0.9255, 0.1138, 0.6545], ["O", 0.3549, 0.5262, 0.83], ["O", 0.9197, 0.5841, 0.921], ["O", 0.7237, 0.771, 0.8711], ["O", 0.8309, 0.064, 0.8219], ["O", 0.0703, 0.8524, 0.7048], ["O", 0.1248, 0.0215, 0.6538], ["O", 0.6342, 0.3539, 0.7028], ["O", 0.3502, 0.307, 0.8101], ["O", 0.454, 0.2653, 0.9167], ["O", 0.0218, 0.5125, 0.965], ["Ge", 0.5277, 0.6052, 0.9377], ["O", 0.0607, 0.7405, 0.8092], ["Ge", 0.2958, 0.1716, 0.8995], ["O", 0.8384, 0.4311, 0.6508], ["Ge", 0.8616, 0.1177, 0.7882], ["N", 0.3586, 0.7229, 0.609], ["O", 0.3145, 0.5267, 0.6504], ["O", 0.0619, 0.4694, 0.8206], ["O", 0.1676, 0.8491, 0.6122], ["O", 0.0385, 0.1779, 0.7818], ["Ge", 0.7071, 0.9652, 0.9416], ["Ge", 0.5776, 0.8508, 0.7711], ["Ge", 0.3801, 0.8707, 0.6717], ["O", 0.3165, 0.639, 0.9633], ["O", 0.574, 0.1458, 0.7391], ["O", 0.3525, 0.9996, 0.6583], ["O", 0.6719, 0.0471, 0.9695], ["O", 0.662, 0.593, 0.9185], ["N", 0.8291, 0.2158, 0.8721], ["N", 0.1495, 0.3205, 0.6152], ["Ge", 0.6741, 0.1099, 0.8908], ["O", 0.2619, 0.5648, 0.7093], ["O", 0.846, 0.8479, 0.6658], ["Ge", 0.2357, 0.6161, 0.6349], ["O", 0.5729, 0.766, 0.8018], ["Ge", 0.6721, 0.1935, 0.6249], ["N", 0.6486, 0.944, 0.9063], ["Ge", 0.957, 0.9811, 0.6435], ["Ge", 0.1809, 0.0015, 0.7227], ["O", 0.1103, 0.2689, 0.8423], ["O", 0.568, 0.3845, 0.7614], ["O", 0.3602, 0.2981, 0.6567]]}, "structure_after_r2scan": {"lattice_angstrom": [[9.567, 5.524, 0.0], [-9.567, 5.524, 0.0], [0.0, 0.0, 48.922]], "sites_fractional": [["Ga", 0.0062, 0.5071, 0.5735], ["Ga", 0.169, 0.8387, 0.575], ["Ga", 0.9997, 0.9997, 0.5733], ["Ga", 0.1636, 0.3307, 0.5757], ["Ga", 0.3375, 0.6724, 0.5723], ["Ga", 0.3348, 0.1666, 0.5746], ["Ga", 0.4939, 0.4969, 0.5742], ["Ga", 0.6728, 0.8357, 0.5734], ["Ga", 0.505, 0.004, 0.5704], ["Ga", 0.6652, 0.3369, 0.5711], ["Ga", 0.838, 0.6677, 0.5745], ["Ga", 0.8352, 0.1721, 0.573], ["N", 0.168, 0.6717, 0.5607], ["N", 0.3364, 0.0014, 0.5604], ["N", 0.167, 0.1676, 0.5611], ["N", 0.3279, 0.4995, 0.5607], ["N", 0.5059, 0.8369, 0.5593], ["N", 0.4968, 0.3335, 0.5597], ["N", 0.6675, 0.6644, 0.5619], ["N", 0.8352, 0.0065, 0.5604], ["N", 0.6715, 0.1711, 0.5592], ["N", 0.838, 0.5008, 0.5604], ["N", 0.0015, 0.834, 0.5602], ["N", 0.002, 0.3381, 0.5616], ["Ga", 0.1667, 0.6679, 0.5206], ["Ga", 0.3329, 0.0001, 0.5205], ["Ga", 0.1669, 0.167, 0.5211], ["Ga", 0.3323, 0.4993, 0.5209], ["Ga", 0.5009, 0.8335, 0.5199], ["Ga", 0.4985, 0.3331, 0.5203], ["Ga", 0.6667, 0.6658, 0.5212], ["Ga", 0.8335, 0.0008, 0.5205], ["Ga", 0.6678, 0.1673, 0.5197], ["Ga", 0.8345, 0.5007, 0.5204], ["Ga", 0.0003, 0.8332, 0.5207], ["Ga", 0.001, 0.3343, 0.5208], ["N", 0.0, 0.5, 0.5073], ["N", 0.1667, 0.8333, 0.5073], ["N", 0.0, 0.0, 0.5073], ["N", 0.1667, 0.3333, 0.5073], ["N", 0.3333, 0.6667, 0.5073], ["N", 0.3333, 0.1667, 0.5073], ["N", 0.5, 0.5, 0.5073], ["N", 0.6667, 0.8333, 0.5073], ["N", 0.5, 0.0, 0.5073], ["N", 0.6667, 0.3333, 0.5073], ["N", 0.8333, 0.6667, 0.5073], ["N", 0.8333, 0.1667, 0.5073], ["Ga", 0.0, 0.5, 0.4673], ["Ga", 0.1667, 0.8333, 0.4673], ["Ga", 0.0, 0.0, 0.4673], ["Ga", 0.1667, 0.3333, 0.4673], ["Ga", 0.3333, 0.6667, 0.4673], ["Ga", 0.3333, 0.1667, 0.4673], ["Ga", 0.5, 0.5, 0.4673], ["Ga", 0.6667, 0.8333, 0.4673], ["Ga", 0.5, 0.0, 0.4673], ["Ga", 0.6667, 0.3333, 0.4673], ["Ga", 0.8333, 0.6667, 0.4673], ["Ga", 0.8333, 0.1667, 0.4673], ["N", 0.1667, 0.6667, 0.4543], ["N", 0.3333, 1.0, 0.4543], ["N", 0.1667, 0.1667, 0.4543], ["N", 0.3333, 0.5, 0.4543], ["N", 0.5, 0.8333, 0.4543], ["N", 0.5, 0.3333, 0.4543], ["N", 0.6667, 0.6667, 0.4543], ["N", 0.8333, 1.0, 0.4543], ["N", 0.6667, 0.1667, 0.4543], ["N", 0.8333, 0.5, 0.4543], ["N", 0.0, 0.8333, 0.4543], ["N", 1.0, 0.3333, 0.4543], ["Ga", 0.1667, 0.6667, 0.4143], ["Ga", 0.3333, 1.0, 0.4143], ["Ga", 0.1667, 0.1667, 0.4143], ["Ga", 0.3333, 0.5, 0.4143], ["Ga", 0.5, 0.8333, 0.4143], ["Ga", 0.5, 0.3333, 0.4143], ["Ga", 0.6667, 0.6667, 0.4143], ["Ga", 0.8333, 1.0, 0.4143], ["Ga", 0.6667, 0.1667, 0.4143], ["Ga", 0.8333, 0.5, 0.4143], ["Ga", 0.0, 0.8333, 0.4143], ["Ga", 1.0, 0.3333, 0.4143], ["N", 0.0, 0.5, 0.4012], ["N", 0.1667, 0.8333, 0.4012], ["N", 0.0, 0.0, 0.4012], ["N", 0.1667, 0.3333, 0.4012], ["N", 0.3333, 0.6667, 0.4012], ["N", 0.3333, 0.1667, 0.4012], ["N", 0.5, 0.5, 0.4012], ["N", 0.6667, 0.8333, 0.4012], ["N", 0.5, 0.0, 0.4012], ["N", 0.6667, 0.3333, 0.4012], ["N", 0.8333, 0.6667, 0.4012], ["N", 0.8333, 0.1667, 0.4012], ["Ga", 0.0, 0.5, 0.3612], ["Ga", 0.1667, 0.8333, 0.3612], ["Ga", 0.0, 0.0, 0.3612], ["Ga", 0.1667, 0.3333, 0.3612], ["Ga", 0.3333, 0.6667, 0.3612], ["Ga", 0.3333, 0.1667, 0.3612], ["Ga", 0.5, 0.5, 0.3612], ["Ga", 0.6667, 0.8333, 0.3612], ["Ga", 0.5, 0.0, 0.3612], ["Ga", 0.6667, 0.3333, 0.3612], ["Ga", 0.8333, 0.6667, 0.3612], ["Ga", 0.8333, 0.1667, 0.3612], ["N", 0.1667, 0.6667, 0.3481], ["N", 0.3333, 1.0, 0.3481], ["N", 0.1667, 0.1667, 0.3481], ["N", 0.3333, 0.5, 0.3481], ["N", 0.5, 0.8333, 0.3481], ["N", 0.5, 0.3333, 0.3481], ["N", 0.6667, 0.6667, 0.3481], ["N", 0.8333, 1.0, 0.3481], ["N", 0.6667, 0.1667, 0.3481], ["N", 0.8333, 0.5, 0.3481], ["N", 0.0, 0.8333, 0.3481], ["N", 1.0, 0.3333, 0.3481], ["H", 0.3333, 1.0, 0.3272], ["H", 0.1667, 0.1667, 0.3272], ["H", 0.3333, 0.5, 0.3272], ["H", 0.5, 0.8333, 0.3272], ["H", 0.6667, 0.6667, 0.3272], ["H", 0.6667, 0.1667, 0.3272], ["H", 0.8333, 0.5, 0.3272], ["H", 0.0, 0.8333, 0.3272], ["H", 1.0, 0.3333, 0.3272], ["Ga", 0.9958, 0.495, 0.0037], ["Ga", 0.1622, 0.8257, 0.9984], ["Ga", 0.0076, 0.9987, 0.9991], ["Ga", 0.1643, 0.3282, 0.001], ["Ga", 0.3323, 0.6647, 0.0005], ["Ga", 0.3405, 0.1583, 0.9994], ["Ga", 0.4968, 0.4984, 0.9982], ["Ga", 0.6603, 0.8271, 0.9983], ["Ga", 0.5063, 0.0128, 0.9965], ["Ga", 0.6669, 0.3411, 0.9997], ["Ga", 0.8329, 0.6714, 0.0035], ["Ga", 0.8165, 0.1542, 0.9996], ["N", 0.1657, 0.6627, 0.014], ["N", 0.3297, 0.9891, 0.0126], ["N", 0.1743, 0.1665, 0.0125], ["N", 0.332, 0.4975, 0.0134], ["N", 0.499, 0.8373, 0.011], ["N", 0.4978, 0.3324, 0.0125], ["N", 0.6612, 0.6665, 0.0138], ["N", 0.8332, 0.9945, 0.0107], ["N", 0.6642, 0.1747, 0.0136], ["N", 0.8315, 0.4995, 0.0145], ["N", 0.0048, 0.8357, 0.0144], ["N", 0.9897, 0.3215, 0.0129], ["Ga", 0.1675, 0.6676, 0.0533], ["Ga", 0.3327, 0.9979, 0.0525], ["Ga", 0.1684, 0.1666, 0.0526], ["Ga", 0.3339, 0.4999, 0.0529], ["Ga", 0.4999, 0.8346, 0.0519], ["Ga", 0.4995, 0.3335, 0.0526], ["Ga", 0.665, 0.6668, 0.0531], ["Ga", 0.8335, 0.9986, 0.0521], ["Ga", 0.6658, 0.1679, 0.0531], ["Ga", 0.8322, 0.4991, 0.0538], ["Ga", 0.002, 0.8344, 0.0534], ["Ga", 0.9983, 0.331, 0.0531], ["N", 0.0, 0.5, 0.0662], ["N", 0.1667, 0.8333, 0.0662], ["N", 0.0, 0.0, 0.0662], ["N", 0.1667, 0.3333, 0.0662], ["N", 0.3333, 0.6667, 0.0662], ["N", 0.3333, 0.1667, 0.0662], ["N", 0.5, 0.5, 0.0662], ["N", 0.6667, 0.8333, 0.0662], ["N", 0.5, 0.0, 0.0662], ["N", 0.6667, 0.3333, 0.0662], ["N", 0.8333, 0.6667, 0.0662], ["N", 0.8333, 0.1667, 0.0662], ["Ga", 0.0, 0.5, 0.1062], ["Ga", 0.1667, 0.8333, 0.1062], ["Ga", 0.0, 0.0, 0.1062], ["Ga", 0.1667, 0.3333, 0.1062], ["Ga", 0.3333, 0.6667, 0.1062], ["Ga", 0.3333, 0.1667, 0.1062], ["Ga", 0.5, 0.5, 0.1062], ["Ga", 0.6667, 0.8333, 0.1062], ["Ga", 0.5, 0.0, 0.1062], ["Ga", 0.6667, 0.3333, 0.1062], ["Ga", 0.8333, 0.6667, 0.1062], ["Ga", 0.8333, 0.1667, 0.1062], ["N", 0.1667, 0.6667, 0.1193], ["N", 0.3333, 1.0, 0.1193], ["N", 0.1667, 0.1667, 0.1193], ["N", 0.3333, 0.5, 0.1193], ["N", 0.5, 0.8333, 0.1193], ["N", 0.5, 0.3333, 0.1193], ["N", 0.6667, 0.6667, 0.1193], ["N", 0.8333, 1.0, 0.1193], ["N", 0.6667, 0.1667, 0.1193], ["N", 0.8333, 0.5, 0.1193], ["N", 0.0, 0.8333, 0.1193], ["N", 1.0, 0.3333, 0.1193], ["Ga", 0.1667, 0.6667, 0.1593], ["Ga", 0.3333, 1.0, 0.1593], ["Ga", 0.1667, 0.1667, 0.1593], ["Ga", 0.3333, 0.5, 0.1593], ["Ga", 0.5, 0.8333, 0.1593], ["Ga", 0.5, 0.3333, 0.1593], ["Ga", 0.6667, 0.6667, 0.1593], ["Ga", 0.8333, 1.0, 0.1593], ["Ga", 0.6667, 0.1667, 0.1593], ["Ga", 0.8333, 0.5, 0.1593], ["Ga", 0.0, 0.8333, 0.1593], ["Ga", 1.0, 0.3333, 0.1593], ["N", 0.0, 0.5, 0.1723], ["N", 0.1667, 0.8333, 0.1723], ["N", 0.0, 0.0, 0.1723], ["N", 0.1667, 0.3333, 0.1723], ["N", 0.3333, 0.6667, 0.1723], ["N", 0.3333, 0.1667, 0.1723], ["N", 0.5, 0.5, 0.1723], ["N", 0.6667, 0.8333, 0.1723], ["N", 0.5, 0.0, 0.1723], ["N", 0.6667, 0.3333, 0.1723], ["N", 0.8333, 0.6667, 0.1723], ["N", 0.8333, 0.1667, 0.1723], ["Ga", 0.0, 0.5, 0.2124], ["Ga", 0.1667, 0.8333, 0.2124], ["Ga", 0.0, 0.0, 0.2124], ["Ga", 0.1667, 0.3333, 0.2124], ["Ga", 0.3333, 0.6667, 0.2124], ["Ga", 0.3333, 0.1667, 0.2124], ["Ga", 0.5, 0.5, 0.2124], ["Ga", 0.6667, 0.8333, 0.2124], ["Ga", 0.5, 0.0, 0.2124], ["Ga", 0.6667, 0.3333, 0.2124], ["Ga", 0.8333, 0.6667, 0.2124], ["Ga", 0.8333, 0.1667, 0.2124], ["N", 0.1667, 0.6667, 0.2254], ["N", 0.3333, 1.0, 0.2254], ["N", 0.1667, 0.1667, 0.2254], ["N", 0.3333, 0.5, 0.2254], ["N", 0.5, 0.8333, 0.2254], ["N", 0.5, 0.3333, 0.2254], ["N", 0.6667, 0.6667, 0.2254], ["N", 0.8333, 1.0, 0.2254], ["N", 0.6667, 0.1667, 0.2254], ["N", 0.8333, 0.5, 0.2254], ["N", 0.0, 0.8333, 0.2254], ["N", 1.0, 0.3333, 0.2254], ["H", 0.3333, 1.0, 0.2463], ["H", 0.1667, 0.1667, 0.2463], ["H", 0.3333, 0.5, 0.2463], ["H", 0.5, 0.8333, 0.2463], ["H", 0.6667, 0.6667, 0.2463], ["H", 0.6667, 0.1667, 0.2463], ["H", 0.8333, 0.5, 0.2463], ["H", 0.0, 0.8333, 0.2463], ["H", 1.0, 0.3333, 0.2463], ["O", 0.9684, 0.7907, 0.861], ["O", 0.0265, 0.3798, 0.668], ["O", 0.2739, 0.3037, 0.7543], ["O", 0.9799, 0.6927, 0.6629], ["O", 0.4445, 0.4385, 0.7083], ["O", 0.9451, 0.9499, 0.6081], ["Ge", 0.4059, 0.023, 0.7576], ["O", 0.7585, 0.647, 0.7058], ["O", 0.6209, 0.497, 0.6605], ["O", 0.6296, 0.8055, 0.9573], ["Ge", 0.8889, 0.8667, 0.8795], ["N", 0.4412, 0.644, 0.9055], ["O", 0.5248, 0.8892, 0.6567], ["O", 0.4502, 0.459, 0.61], ["O", 0.2858, 0.7193, 0.8077], ["O", 0.1495, 0.7895, 0.9608], ["O", 0.6645, 0.8442, 0.6108], ["Ge", 0.5432, 0.2237, 0.9405], ["O", 0.1298, 0.0281, 0.8252], ["Ge", 0.3205, 0.2828, 0.6927], ["O", 0.4771, 0.7943, 0.8562], ["O", 0.1535, 0.1825, 0.916], ["O", 0.4043, 0.8489, 0.7058], ["O", 0.6083, 0.1897, 0.658], ["Ge", 0.3315, 0.9325, 0.8802], ["O", 0.5024, 0.0639, 0.874], ["N", 0.85, 0.678, 0.9665], ["Ge", 0.1058, 0.6249, 0.8019], ["O", 0.0488, 0.0476, 0.7371], ["Ge", 0.2234, 0.2016, 0.8357], ["O", 0.3072, 0.1337, 0.7075], ["Ge", 0.8959, 0.139, 0.8535], ["O", 0.5353, 0.6922, 0.6888], ["O", 0.2401, 0.0027, 0.897], ["Ge", 0.0994, 0.8623, 0.8363], ["O", 0.7357, 0.9747, 0.7664], ["O", 0.0526, 0.5443, 0.6179], ["O", 0.2941, 0.7957, 0.9025], ["O", 0.1566, 0.264, 0.6984], ["O", 0.1414, 0.3349, 0.964], ["Ge", 0.9924, 0.2673, 0.6386], ["O", 0.6702, 0.3705, 0.9598], ["O", 0.3638, 0.1127, 0.7818], ["O", 0.6381, 0.3096, 0.6075], ["O", 0.1388, 0.5016, 0.9184], ["O", 0.4553, 0.9195, 0.7749], ["Ge", 0.2307, 0.997, 0.6328], ["O", 0.9628, 0.0408, 0.8684], ["Ge", 0.1569, 0.4897, 0.953], ["Ge", 0.1089, 0.393, 0.7007], ["Ge", 0.5213, 0.8478, 0.6228], ["O", 0.9333, 0.8855, 0.9141], ["O", 0.3133, 0.1427, 0.6115], ["Ge", 0.6637, 0.3654, 0.668], ["O", 0.0752, 0.0139, 0.9642], ["O", 0.8129, 0.4182, 0.7399], ["Ge", 0.4162, 0.6967, 0.7121], ["N", 0.0162, 0.3183, 0.7336], ["Ge", 0.5761, 0.787, 0.8847], ["O", 0.8273, 0.2601, 0.7812], ["Ge", 0.716, 0.5546, 0.9438], ["Ge", 0.382, 0.2771, 0.7769], ["Ge", 0.9014, 0.7579, 0.6849], ["Ge", 0.0914, 0.2147, 0.7489], ["Ge", 0.591, 0.5692, 0.6907], ["O", 0.4411, 0.1174, 0.9679], ["O", 0.1829, 0.5635, 0.8679], ["Ge", 0.3125, 0.3835, 0.6323], ["O", 0.6515, 0.1815, 0.922], ["Ge", 0.6319, 0.3191, 0.7373], ["O", 0.0558, 0.5566, 0.769], ["Ge", 0.9338, 0.3879, 0.7571], ["Ge", 0.4184, 0.7059, 0.8247], ["Ge", 0.9252, 0.586, 0.6346], ["Ge", 0.9854, 0.6572, 0.9501], ["Ge", 0.1656, 0.4558, 0.8411], ["O", 0.4927, 0.719, 0.7445], ["N", 0.5262, 0.5064, 0.9603], ["O", 0.2249, 0.7075, 0.6624], ["O", 0.3161, 0.2495, 0.8664], ["Ge", 0.2718, 0.6287, 0.8987], ["O", 0.5502, 0.0201, 0.609], ["O", 0.2431, 0.9227, 0.7421], ["O", 0.2556, 0.8789, 0.848], ["O", 0.8385, 0.2215, 0.6144], ["O", 0.8456, 0.6329, 0.6105], ["O", 0.8839, 0.0796, 0.9425], ["Ge", 0.016, 0.0413, 0.9336], ["O", 0.9136, 0.1042, 0.6539], ["O", 0.3387, 0.524, 0.8302], ["O", 0.8701, 0.5644, 0.9232], ["O", 0.7138, 0.7788, 0.8691], ["O", 0.8171, 0.0594, 0.8221], ["O", 0.0448, 0.844, 0.7057], ["O", 0.1097, 0.0107, 0.6539], ["O", 0.6179, 0.3444, 0.7022], ["O", 0.3403, 0.3055, 0.8102], ["O", 0.4495, 0.2704, 0.9177], ["O", 0.0107, 0.5065, 0.9651], ["Ge", 0.5247, 0.6309, 0.9373], ["O", 0.0449, 0.7404, 0.8094], ["Ge", 0.2916, 0.1787, 0.8996], ["O", 0.8225, 0.4225, 0.6505], ["Ge", 0.844, 0.113, 0.7884], ["N", 0.3552, 0.7155, 0.6097], ["O", 0.2969, 0.5135, 0.6512], ["O", 0.0432, 0.4676, 0.8207], ["O", 0.1657, 0.8465, 0.6125], ["O", 0.0213, 0.175, 0.782], ["Ge", 0.7009, 0.9758, 0.9408], ["Ge", 0.56, 0.8452, 0.7704], ["Ge", 0.37, 0.8686, 0.6717], ["O", 0.3208, 0.632, 0.9627], ["O", 0.5555, 0.1378, 0.739], ["O", 0.339, 0.9966, 0.6594], ["O", 0.6693, 0.0551, 0.9696], ["O", 0.6659, 0.6357, 0.918], ["N", 0.8203, 0.2202, 0.8713], ["N", 0.1386, 0.3112, 0.6152], ["Ge", 0.6656, 0.113, 0.8898], ["O", 0.2431, 0.5586, 0.7101], ["O", 0.8292, 0.8342, 0.664], ["Ge", 0.2286, 0.6107, 0.6351], ["O", 0.5541, 0.7615, 0.8012], ["Ge", 0.664, 0.1904, 0.6247], ["N", 0.6439, 0.9477, 0.9053], ["Ge", 0.9431, 0.9706, 0.6426], ["Ge", 0.1586, 0.9929, 0.723], ["O", 0.0972, 0.2693, 0.8421], ["O", 0.5493, 0.3762, 0.7611], ["O", 0.3446, 0.2883, 0.6574]]}, "definitions": "The barrier for holes is the channel's valence edge less the insulator's, and that for electrons is the insulator's conduction edge less the channel's. By our own rule, the glass's valence edge passes over one filled level for every 20 anions, which in oxides usually puts it 0.2 to 0.7 eV under the highest, and with nitrogen can put it further. Its conduction edge passes over up to as many empty levels that are spread over fewer than ten atoms.", "run_times": ["r²SCAN and HSE06 on the channel's crystal (4 atoms): 11 s on 16 vCPUs (Intel Xeon).", "melt, quench and vibrations of the glass with PET-MAD, 6 runs (116 atoms): 1,190 to 2,680 s each on 4 vCPUs (AMD EPYC, Intel Xeon).", "r²SCAN relaxation of the glass in the DFT code, 6 runs (116 atoms): 173 to 667 s each on 16 vCPUs (AMD EPYC).", "levels of the glass in the DFT code, once with HSE06 and twice with dielectric-dependent PBE0, 6 runs (116 atoms): 464 to 934 s each on 16 vCPUs (AMD EPYC).", "melt and quench of the insulator on the channel with PET-MAD, 10 runs (299 atoms): 878 to 6,453 s each on 16 vCPUs (AMD EPYC, Intel Xeon).", "r²SCAN relaxation of the stack in the DFT code, 10 runs (389 atoms): 375 to 1,985 s each on 16 vCPUs (AMD EPYC, Intel Xeon)."]}